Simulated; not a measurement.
{"formula": "BaCr(PO4)2", "space_group": "C2/m", "property": "refractive index and optical absorption", "method": {"name": "r²SCAN+U by independent particles, moved to HSE06's gap, without excitons, local fields, phonons or spin–orbit coupling", "program": "dft", "known_error": "We have no test on magnets, and in our tests on 54 other crystals with direct gaps over 1.2 eV, it missed the refractive index measured below the gap by 3% on average."}, "notes": ["HSE06 can hold up moments and open a false gap in a compound that is really a metal, as many with one d electron or a mixed valence are.", "The onsets share the error of HSE06's gap. In our tests on 44 magnetic insulators of 3d metals, HSE06 missed the measured gap, mostly an edge of absorption, by 0.7 eV on average, and was usually too wide.", "Coordinates of k are in the reciprocal axes of the conventional cell.", "The remaining notes are on the crystal's structure and ground state.", "r²SCAN+U can choose the wrong magnetic order, or give one to a crystal that really has none."], "caution": "Some of these results are doubtful; see the notes after them.", "values": {"refractive_index_at_long_wavelengths": 1.99, "electronic_permittivity": 3.96, "refractive_index_at_589_nm": 1.99, "refractive_index_at_589_nm_by_polarisation": {"at 33° from a": 1.84, "at 39° from c": 2.08, "along b": 2.16}, "birefringence_at_long_wavelengths": 0.433, "birefringence_at_589_nm": 0.323, "abbe_number": null, "onset_of_direct_absorption_at_1_per_μm_eV": 1.92, "onset_above_band_gap_eV": 0.09, "onset_of_direct_absorption_at_10_per_μm_eV": 1.98, "direct_absorption_at_589_nm_per_μm": 9.5, "efficiency_of_an_ideal_solar_cell_0.5_μm_thick_by_direct_absorption_percent": 23.0}, "structure": {"cell": {"a": 7.968, "b": 5.172, "c": 7.744, "beta": 95.67}, "sites": [["Ba", "2a", 0, 0, 0], ["Cr", "2c", 0, 0, 0.5], ["P", "4i", 0.373, 0, 0.7012], ["O", "4i", 0.2302, 0, 0.5504], ["O", "4i", 0.3167, 0, 0.8822], ["O", "8j", 0.0194, 0.2556, 0.3201]], "relaxed_in": "r²SCAN+U (U = 1 eV on Cr)", "starting_structure": "a calculated one, made by putting other elements into a structure from the Materials Project or the Crystallography Open Database and relaxing it with the learned potential PET-OMat"}, "ground_state": {"method": "r²SCAN+U", "program": "dft", "energy_above_hull_meV_per_atom": 7, "magnetic_order": "ferromagnetic", "kind_of_order_is_decided_in_this_method": false}, "notes_on_the_results": {"notes": ["Every transition is moved up by 1.58 eV, which makes the least direct gap 1.92 eV, as in HSE06. The band gap in HSE06 is 1.83 eV, and without phonons nothing is absorbed between the two.", "The transition across r²SCAN+U's least direct gap, at a point near k = (0, 0.25, 0.47), is weak: its Kane energy 2|p|²/m is 0.08 eV, as a mean over polarisations. No transition at that point up to 3.0 eV higher has a mean Kane energy of 1 eV. But absorption is strong just above that gap, so the transition across the least direct gap doesn't describe the edge.", "Some polarisation reaches 1 per μm at 1.92 eV, and at 2.24 eV all of them do, a spread of 0.32 eV. The first polarisation lies at 5° from a and the last nearly perpendicular to the ab plane, 89° apart.", "Up to 9 eV, the mean ε₂, smoothed, has 6 peaks, of which the lowest in energy and the most prominent are 1.9 at 2.0 eV, 2.7 at 3.1 eV, 2.3 at 6.1 eV and 2.4 at 7.1 eV.", "Light of 589 nm lies above the direct gap, so the index there is the real part of a complex one, which we haven't tested and which can change fast with the wavelength. The mean index doesn't rise from 656 nm to 486, where it is 2.49 and 2.10, so it has no Abbe number.", "Sunlight (AM1.5G) offers 18.7 mA/cm² above the band gap of 1.83 eV, of which a film 500 nm thick on a mirror, with no reflection at its front, absorbs 16.3 by direct transitions. With only the radiative loss of a perfect absorber with that gap, a film's efficiency would be 23.0%. That is as uncertain as the absorption near the edge.", "The shift exceeds the gap that it corrects, so the strength of the absorption near the edge is uncertain. Where that absorption is strong, the index is uncertain too, even at long wavelengths. In a magnet one shift for all transitions is crude, and those within an ion's own shell, which colour many such crystals, are missing.", "The remaining notes are on the crystal's structure and ground state.", "The magnetic order is undecided, since the lowest states are too close to rank with confidence.", "In our tests on oxides of tetravalent or pentavalent Cr, so narrow a gap in r²SCAN with a U was typically a quarter of HSE06's. So it may be several times too narrow, though the only one that we could set against measurement was too wide."]}, "run_times": {"this_property": ["HSE06 single point with band energies (12 atoms, 48 k-points, bands at 5 k-points, spin-polarised): 22 s on 16 vCPUs (AMD EPYC).", "r²SCAN+U single point with independent-particle optics, 2 runs (12 atoms, 256 k-points, spin-polarised): 22 s (1 k-point for the optics, 25 empty bands) and 2.9 min (46 empty bands) on 16 vCPUs (AMD EPYC).", "Together these used 58 vCPU-minutes."]}}